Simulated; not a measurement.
{"step": "SiHN(CH3)2* → N(CH3)2* + SiH*", "face": "NiSi₂(111)", "about": "Part of a network of reactions for the thermal atomic layer deposition of NiSi2 on itself. The slab was cut from the crystal at rev-vdW-DF2's lattice (a = 5.437 Å), and is 10.9 Å thick, with its lowest 50% of atoms held and Si outermost. In rev-vdW-DF2 it had the lowest surface energy of 18 endings of 9 low-index faces that aren't polar, each in its smallest cell, at chemical potentials midway between those of the film's equilibria with its two neighbouring solids. In rev-vdW-DF2's tests of this slab with Cl, CO and an adatom, a finer k-mesh than the energies' moved an energy of adsorption by up to 0.02 eV (2.5%), a wider cell (where the site was the same) by 0.009 eV (1.1%), and more held layers by 0.01 eV (1.2%), where the percentages are of those energies' mean size.", "method": "Plane-wave PAW DFT in our DFT code. rev-vdW-DF2 made the structures and vibrations, from starts that learned potentials proposed, and r²SCAN+rVV10, optB88-vdW and RPBE are single points on those structures. optB88-vdW is close kin to rev-vdW-DF2, so their agreement shows little, and RPBE has no dispersion, so it binds large fragments too weakly. A star marks what is adsorbed. Each fragment is alone in its cell on a clean face, where a film that grows is crowded and rough. Energies are electronic, with no zero-point energy unless they say so. The slab is Ni36Si72, with its lowest 54 atoms held, in a cell of 1.15 nm² by 27.5 Å, with a dipole correction. Its k-mesh is 2×2 shifted for structures and 3×3 shifted for energies, which are extrapolated from a Gaussian smearing of 0.2 eV. Each energy had a search for lower electronic states. rev-vdW-DF2's also tested for a magnet, and the other methods have spin only where it found one. Wavenumbers are with the slab held still, so by the reduced mass the stretch of a bond to one of its atoms is too low, by up to about half where that atom is much the lighter. Reactants and products are each at their lowest found, and apart, from runs that aren't among those timed here. Atoms count as bonded within 1.22 times the sum of their covalent radii plus 0.1 Å, and hollows of different stacking aren't told apart.", "search": "The learned potential PET-MAD began 18 scans and 40 guesses with the bonds half made, and refined the lowest, which it also tried at 24 other places. Another learned potential climbed from 32 copies of the lowest tops. DFT tried 3 of the lowest paths, and a lower one may exist. Moves between sites and conformers are taken to be faster than the step. One calculator jumped between all these structures, which is the likely cause of any warning on its trajectory's energy.", "known_errors": ["Against 15 barriers of small molecules on Ru, Rh, Ir and NiAl, derived from measurements (three are those of functionals that match molecular beams, one of them RPBE), the mean absolute error was 0.41 eV (46% of the mean size) in rev-vdW-DF2, 0.50 (55%) in r²SCAN+rVV10, 0.35 (39%) in optB88-vdW and 0.16 (18%) in RPBE. On average rev-vdW-DF2 put the 7 from the gas 0.56 eV (77%) too low, the 5 splittings on the surface 0.29 eV (31%) too low and the 3 recombinations 0.28 eV (22%) too high. In rev-vdW-DF2, 29 differences between them of over 0.2 eV (0.87 on average) were 58% off, and 86% had the right sign. So rev-vdW-DF2 missed our pass mark (0.2 eV and 25%, with differences under 50% off and 85% right in sign). RPBE met it. Trends between faces are barely tested. No measured case had a halogen, a precursor or a large ligand, or was on Mo or a silicide.", "A random 162 steps were searched again on PET-MAD alone, about three times as hard and from another seed. In rev-vdW-DF2 its top was over 0.1 eV lower (about 14% of a typical barrier) in 24, and that much higher in 11. Only 10 of the lower ones were converged saddles that lead to the products, and those were at most 0.5 eV lower.", "As a test of the program alone, VASP made r²SCAN+rVV10 single points on the same structures for 1099 steps of smaller fragments without spin. Its barriers differed from our DFT code's by a mean 0.004 eV (0.6% of their mean size), and by at most 0.03."], "outcome": "The top is a saddle that was converged on DFT's forces, with a negative curvature along its mode. DFT relaxations from its two sides gave the structures before and after it. Those could stop at 0.05 eV/Å, so either may be a shelf and no true minimum.", "top_above_the_reactants_eV": {"rev-vdW-DF2": 0.43, "r²SCAN+rVV10": 0.54, "optB88-vdW": 0.4, "RPBE": 0.34, "range": "0.20 eV, 47% of their mean size (0.14 eV without RPBE)"}, "reaction_energy_eV": {"rev-vdW-DF2": 0.04, "r²SCAN+rVV10": 0.1, "optB88-vdW": -0.01, "RPBE": -0.12, "range": "0.22 eV, of values near zero (0.11 eV without RPBE)", "signs": "differ, but only by RPBE's"}, "rates": {"about": "By transition-state theory, at kT/h over the highest in free energy of the top and the two sides, with no tunnelling, diffusion or count of equivalent paths. Where two fragments meet, a constant is per site, and is to be multiplied by both coverages. The adsorbate's atoms vibrate harmonically on a rigid slab, with imaginary modes and those under 50 cm⁻¹ raised to that, which understates the entropy of what is loosely bound.", "°C": [200, 300, 400], "forward": {"rev-vdW-DF2_zero_point_change_to_the_top_eV": -0.05, "rev-vdW-DF2_prefactor_over_the_top_at_300_°C_per_s": "1.4e+13", "log10_rate_constant_per_s": {"rev-vdW-DF2": [9.1, 9.8, 10.4], "r²SCAN+rVV10": [7.9, 8.9, 9.6], "optB88-vdW": [9.4, 10.1, 10.6], "RPBE": [10.0, 10.6, 11.1], "range": [2.1, 1.7, 1.5], "range_without_RPBE": [1.5, 1.2, 1.0]}}, "backward": {"rev-vdW-DF2_zero_point_change_to_the_top_eV": 0.01, "rev-vdW-DF2_prefactor_over_the_top_at_300_°C_per_s": "9.9e+11", "log10_rate_constant_per_s": {"rev-vdW-DF2": [7.7, 8.5, 9.0], "r²SCAN+rVV10": [7.2, 8.0, 8.6], "optB88-vdW": [7.5, 8.3, 8.9], "RPBE": [7.0, 7.9, 8.5], "range": [0.7, 0.6, 0.5], "range_without_RPBE": [0.5, 0.5, 0.4]}}}, "in_rev-vdW-DF2": {"apart": {"SiHN(CH3)2*": "N to 1 Si; Si to 1 Ni and 2 Si", "N(CH3)2*": "N to 1 Si", "SiH*": "Si to 1 Ni and 2 Si"}, "along_the_path": {"before": {"eV_against_the_top_on_the_structures_mesh": -0.34, "parting_N5–Si10_Å": 1.93, "bonded": "N to 1 Si; Si to 2 Si"}, "top": {"eV_against_the_top_on_the_structures_mesh": 0.0, "parting_N5–Si10_Å": 2.6, "bonded": "N to 1 Si; Si to 1 Ni and 2 Si"}, "after": {"eV_against_the_top_on_the_structures_mesh": -0.42, "parting_N5–Si10_Å": 4.03, "bonded": "N to 1 Si; Si to 1 Ni and 2 Si"}}, "at_the_top": {"bonds_to_the_slab_Å": {"N5–Si(s)": [1.85], "Si10–Si(s)": [2.35, 2.36], "Si10–Ni(s)": [2.55]}, "own_bonds_Å": {"C1–N5": 1.47, "N5–C6": 1.47, "Si10–H11": 1.51}, "bader_charge_e": -0.5, "bader_charges_e": {"C1": 0.3, "N5": -1.32, "C6": 0.3, "Si10": 0.77}, "work_function_eV": {"clean": 4.74, "with_it": 4.14}, "d_band_centre_of_the_bonded_atoms_when_clean_eV": -2.67, "largest_move_of_a_slab_atom_Å": 0.18, "wavenumbers_cm-1": "198i 84 91 134 189 210 272 275 280 295 302 409 499 548 883 1015 1067 1113 1118 1198 1378 1401 1419 1432 1434 1450 2037 2895 2898 2967 2968 3010 3012", "structure_Å": "C1 0.00 0.00 2.65; H2 -0.06 0.49 3.63; H3 0.10 -1.09 2.80; H4 0.90 0.36 2.12; N5 -1.21 0.32 1.86; C6 -2.41 0.00 2.64; H7 -2.51 -1.09 2.80; H8 -3.31 0.36 2.12; H9 -2.35 0.48 3.63; Si10 -1.20 2.89 1.46; H11 -1.20 3.65 2.77; Si(s) -1.20 -0.24 0.10; Ni(s) -1.20 4.08 -0.80; Si(s) -3.10 2.89 0.06; Si(s) 0.69 2.89 0.07"}}, "run_times": ["a search for a fragment's poses with the learned potential PET-MAD (119 atoms): 690 s on 16 vCPUs (Intel Xeon).", "a search for a step's saddles with the learned potential PET-MAD (119 atoms): 1,607 s on 16 vCPUs (AMD EPYC).", "rev-vdW-DF2 search for a saddle and its ends in our DFT code, with the learned potential PET-MAD choosing the steps, 2 runs (119 atoms): 446 to 478 s each on 16 vCPUs (AMD EPYC).", "rev-vdW-DF2 relaxation of a slab in our DFT code (108 atoms): 33 s on 16 vCPUs (AMD EPYC).", "rev-vdW-DF2 single point on a slab in our DFT code, with a search for lower electronic states, 3 runs (108 to 119 atoms): 26 to 1,137 s each on 16 vCPUs (AMD EPYC, Intel Xeon).", "r²SCAN+rVV10 single point on a slab in our DFT code, with a search for lower electronic states, 2 runs (108 to 119 atoms): 128 to 216 s each on 16 vCPUs (AMD EPYC).", "optB88-vdW single point on a slab in our DFT code, with a search for lower electronic states, 2 runs (108 to 119 atoms): 47 to 109 s each on 16 vCPUs (AMD EPYC).", "RPBE single point on a slab in our DFT code, with a search for lower electronic states, 2 runs (108 to 119 atoms): 45 to 527 s each on 16 vCPUs (AMD EPYC, Intel Xeon).", "searches for saddles and their ends with a learned potential, and not DFT (119 atoms): 21 s on one shared H100.", "rev-vdW-DF2 force constants of an adsorbate by finite differences in our DFT code, 2 runs (119 atoms): 506 to 559 s each on 16 vCPUs (AMD EPYC)."]}